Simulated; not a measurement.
{"formula": "YCu2Zn5", "space_group": "Immm", "property": "plasma frequency and Fermi velocity", "method": {"name": "r²SCAN", "program": "The DFT code and BoltzTraP2 26.3.1", "known_error": "In our tests on 28 metals, its plasma frequencies missed the measured ones by 13% in the median and were mostly too high, most of all in the magnets Fe and FeSn, at 1.7 and 2.6 times the measured."}, "notes": ["BoltzTraP2 interpolated the bands from 698 irreducible k-points. The sums over the Fermi surface are at 300 K, without spin–orbit coupling. The plasma frequency is Drude's, unscreened. All electrons are taken to have one mean free path λ, which isn't calculated. Correlations that make electrons heavier are left out."], "structure": {"cell": {"a": 3.759, "b": 7.131, "c": 9.452}, "sites": [["Y", "2a", 0, 0, 0], ["Cu", "4j", 0.5, 0, 0.2446], ["Zn", "2d", 0.5, 0, 0.5], ["Zn", "8l", 0, 0.1885, 0.3543]], "relaxed_in": "r²SCAN", "starting_structure": "a calculated one from the Alexandria database"}, "values": {"plasma_frequency_eV": 6.45, "rms_fermi_velocity_1e5_m_per_s": 8.12, "resistivity_times_mean_free_path_1e-16_ohm_m2": 9.99, "lowest_plasma_frequency_eV": 5.58, "highest_plasma_frequency_eV": 6.96, "resistivity_times_mean_free_path_along_best_axis_1e-16_ohm_m2": 8.77, "resistivity_times_mean_free_path_along_worst_axis_1e-16_ohm_m2": 12.5}, "ground_state": {"method": "r²SCAN", "program": "dft", "energy_above_hull_meV_per_atom": 80, "magnetic_order": "none"}, "notes_on_the_results": {"notes": ["The plasma frequency is 6.96 eV along a, 6.71 along c and 5.58 along b, with a root mean square of 6.45. On their own k-mesh, these sums have 0.38 states per eV and atom at the Fermi level.", "The resistivity times λ is 8.77 × 10⁻¹⁶ Ω m² along a, 9.39 along c and 12.5 along b, with a harmonic mean of 9.99."]}, "run_times": {"this_property": ["r²SCAN single point with band energies (8 atoms, 432 k-points, bands at 106 k-points): 33 s on 4 vCPUs (AMD EPYC).", "r²SCAN single point with band energies, 4 runs (8 atoms, 432 k-points): from 10 s (bands at 268 k-points) to 15 s (bands at 320 k-points) on 16 vCPUs (AMD EPYC), summing to 50 s.", "BoltzTraP2, band interpolation and Boltzmann transport, 3 runs (8 atoms, 6 bands): from 12 s (106 irreducible k-points) to 14 s (268 irreducible k-points) on 4 vCPUs (Intel Xeon), summing to 38 s.", "Together these used 18 vCPU-minutes."]}}